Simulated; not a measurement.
{"formula": "CaSn3Te4", "space_group": "I4/mmm", "property": "a calculation that gave no result", "of": {"calculation": "an absorption spectrum with spin–orbit coupling", "settings": {"gap": "HSE06", "wavelength": 589, "thickness": 500}}, "method": {"name": "an absorption spectrum with spin–orbit coupling, for the crystal as relaxed in r²SCAN+rVV10", "program": "dft"}, "notes": ["The remaining notes are on the crystal's structure and ground state.", "The ground state's two gaps alone don't show whether spin–orbit coupling has inverted the bands.", "With spin–orbit coupling a gap in r²SCAN+rVV10 is usually too narrow, unless the bands are inverted, so it needn't be nearer the real one than the gap without."], "caution": "The crystal's structure or ground state is in some doubt; see the notes after the results.", "structure": {"cell": {"a": 6.34, "c": 12.72}, "sites": [["Ca", "2a", 0, 0, 0], ["Sn", "2b", 0, 0, 0.5], ["Sn", "4d", 0, 0.5, 0.25], ["Te", "4c", 0, 0.5, 0], ["Te", "4e", 0, 0, 0.2502]], "relaxed_in": "r²SCAN+rVV10", "starting_structure": "a calculated one from the Open Quantum Materials Database"}, "ground_state": {"method": "r²SCAN+rVV10", "program": "dft", "energy_above_hull_meV_per_atom": 14, "magnetic_order": "none"}, "notes_on_the_results": {"notes": ["With spin–orbit coupling r²SCAN's bands have no gap, against 0.28 eV without it, and a metal's spectrum with the coupling hasn't been set up here.", "The remaining notes are on the crystal's structure and ground state.", "The crystal's relaxation began in space group Cmcm with 16 atoms in the primitive cell, and ended within 0.03 Å of the higher symmetry of space group I4/mmm.", "In r²SCAN+rVV10, a gap as narrow as this crystal's is often half the real one, or less."]}, "run_times": {"this_calculation": ["r²SCAN single point, 3 runs: from 14 s (8 atoms, 147 k-points) to 36 s (16 atoms, 72 k-points) on 4 vCPUs (AMD EPYC), summing to 66 s.", "r²SCAN single point with band energies, 3 runs (8 atoms, 96 k-points): from 11 s (bands at 8 k-points) to 31 s (bands at 96 k-points) on 4 vCPUs (AMD EPYC), summing to 54 s.", "r²SCAN+SOC single point with band energies (8 atoms, 75 k-points, with a search for the band edges over many further k-points): 29 s on 16 vCPUs (AMD EPYC).", "Together these used 16 vCPU-minutes."]}}